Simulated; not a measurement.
{"formula": "Sr3P14", "space_group": "P2_1/c", "property": "point defect", "of": {"defect": "O on P's site", "site": ["P", "4e", 0.2526, 0.0021, 0.684]}, "method": {"name": "HSE06 supercell at one k-point, with the atoms held where r²SCAN left them after a search in PBEsol, and corrected for its size", "program": "VASP 6.6.1, with our DFT code for the band gap and the permittivities, and pydefect 0.10.1 for the correction", "known_error": "Twenty donors' levels were 0.13 eV from measured ones on average, but the eight deeper than 0.1 eV were 0.3 off and the worst 1.2."}, "notes": ["Only the nearest neighbours are listed, so longer bonds may be left out.", "The remaining notes are on the crystal's structure and ground state.", "The gap in r²SCAN is typically 20 to 30% too narrow, by our tests."], "caution": "Some of these results are doubtful; see the notes after them.", "values": {"host_band_gap_eV": 2.54, "stable_charges": [1, -1, -2, -3], "further_charges_may_be_stable": true, "transition_levels": [{"charges": "+1/-1", "above_valence_band_eV": 1.71, "below_conduction_band_eV": 0.84}, {"charges": "-1/-2", "above_valence_band_eV": 1.92, "below_conduction_band_eV": 0.62}, {"charges": "-2/-3", "above_valence_band_eV": 2.19, "below_conduction_band_eV": 0.35}]}, "structure": {"cell": {"a": 6.386, "b": 12.804, "c": 11.782, "beta": 122.72}, "sites": [["Sr", "2a", 0, 0, 0], ["Sr", "4e", 0.1954, 0.1578, 0.3872], ["P", "4e", 0.0273, 0.1472, 0.6461], ["P", "4e", 0.2454, 0.2273, 0.1376], ["P", "4e", 0.2526, 0.0021, 0.684], ["P", "4e", 0.2792, 0.0822, 0.859], ["P", "4e", 0.3796, 0.7079, 0.7287], ["P", "4e", 0.3888, 0.6758, 0.5485], ["P", "4e", 0.4266, 0.5516, 0.8186]], "relaxed_in": "r²SCAN", "starting_structure": "a calculated one from the Materials Project"}, "ground_state": {"method": "r²SCAN", "program": "our DFT code", "energy_above_hull_meV_per_atom": 3, "magnetic_order": "none"}, "notes_on_the_results": {"notes": ["Charges from +1 to −3 were calculated, in a supercell of 68 atoms whose images lie 11.8 Å apart. There, at one mean-value k-point, away from Γ, VASP relaxed 22 defect structures with PBEsol, and then, with r²SCAN, the best at each charge that the defect held. A relaxation stops, often at its first step in the second functional, once it is predicted to gain under 4 meV more in the first or 8 meV in the second, and that gain is counted. One that runs out of steps may have up to 50 meV left. The size correction (after Kumagai and Oba) uses a static permittivity of 12.0 to 15.0 by axis. Of three sites it is on the one that is lowest at a charge of +1, by 0.02 and 1.54 eV in PBEsol. Its other charges were started only there, and on another site its levels may differ. Of the seven sites that P has, only three were calculated.", "VASP then ran HSE06 on five of the defect's structures and on the perfect cell, with the atoms held. Those are the states that were stable in r²SCAN or might become so, and the hybrid hasn't tested any other charge. The valence-band top is the perfect cell's highest level, moved by r²SCAN's step from its k-point to the true top, and the gap of 2.5 eV is HSE06's by our DFT code.", "As the Fermi level rises through the gap, the defect's charge goes from +1 to −1, then −2, then −3. (+1/−1) lies 1.71 eV above the valence-band top and 0.84 eV below the conduction-band bottom. It takes more than one electron at once, but there the charge 0 lies 0.02 eV higher, so near that a negative U isn't shown. (−1/−2) lies 1.92 eV above the valence-band top and 0.62 eV below the conduction-band bottom. (−2/−3) lies 2.19 eV above the valence-band top and 0.35 eV below the conduction-band bottom.", "Counting from the valence-band top, the study from r²SCAN's energies, in the same gap, has (+1/0) at 1.53 eV; (0/−1) at 1.56 eV; (−1/−2) at 1.97 eV; (−2/−3) at 2.27 eV.", "At a charge of +1, it has 2 P at 1.67 to 1.73 Å, where P had 3 P at 2.16 to 2.24 Å (of which 1 P is now 2.94 Å away), and lies 1.3 Å off the site, and one P atom has moved 1.0 Å towards the defect's site. At a charge of −1, it has 1 P at 1.59 Å, where P had 3 P at 2.16 to 2.24 Å (of which 2 P are now 3.15 Å away), and lies 1.1 Å off the site, and one Sr atom has moved 1.5 Å towards the defect's site. At a charge of −2, with one unpaired electron and 47% of the atoms' spin on two P, it has 1 P at 1.62 Å, where P had 3 P at 2.16 to 2.24 Å (of which 2 P are now 3.28 to 3.40 Å away), and lies 1.4 Å off the site, and one Sr atom has moved 1.7 Å towards the defect's site. At a charge of −3, it has 1 P at 1.67 Å, where P had 3 P at 2.16 to 2.24 Å (of which 2 P are now 3.47 to 3.85 Å away), and lies 1.7 Å off the site, and one Sr atom has moved 2.0 Å towards the defect's site.", "At a charge of −3 at least one starting structure didn't settle, or rearranged the whole cell, and is left out.", "In the study in r²SCAN, the last electron at a charge of −3 is bound hardly more deeply, if at all, than one that traps itself in the perfect crystal, which gains perhaps 0.25 eV with its self-interaction avoided. So it may belong or pass to the host, and that charge may not be stable. HSE06 often makes so wide a gap too narrow, by a few tenths of an eV or, in the widest, by over 2 eV, so levels may lie further from one edge or both than is given, and one just inside the true gap may be missed."]}, "run_times": {"this_property": ["Our DFT code, r²SCAN single point (34 atoms, 12 k-points): 18 s on 4 vCPUs (AMD EPYC).", "Our DFT code, HSE06 single point with band energies (34 atoms, 12 k-points, bands at 6 k-points): 5.8 min on 32 vCPUs (AMD EPYC).", "Our DFT code, r²SCAN single point with band energies (34 atoms, 45 k-points, bands at 4 k-points): 15 s on 16 vCPUs (AMD EPYC).", "Our DFT code, r²SCAN DFPT Γ-point phonons, permittivity and Born charges with their ground state (34 atoms, 24 k-points, further k-points of its own for the field's response): 5.3 min on 16 vCPUs (Intel Xeon).", "pydefect, finite-size charge corrections, 27 runs: 2 to 3 s each on 4 vCPUs, summing to 60 s.", "Its runs, timed or not, include those on the perfect crystal, and the semilocal search for the defect's structures."]}}